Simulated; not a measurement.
{"formula": "CsMnSbCl6", "space_group": "P312", "property": "magnetic ground state among collinear orders", "method": {"name": "r²SCAN+U+rVV10 (U = 1.7 eV on Mn)", "program": "dft", "known_error": "On oxides and halides with a U in our tests, it told rightly whether a magnet has a net moment or is an antiferromagnet in 158 of 184, missed measured ordered moments by 0.3 μB on average, and gave an order to 10 of 11 that really have none. Its competing phases and elements may have used any of our builds. Put on one zero, their energies agreed within 0.13 meV per atom in nine of ten, but about one magnetic run in fifty ended in another state."}, "notes": ["The moments are spins alone, and a site's is that within a sphere whose radius is about 0.4 of its atom's shortest bond.", "The values with spin–orbit coupling rest on a further run, with no atom moved and the spins started along c. All the others leave it out.", "In our tests on five chlorides and bromides, the gap in r²SCAN with a U was up to 1.5 eV too narrow.", "With spin–orbit coupling a gap in r²SCAN+U+rVV10 is usually too narrow, so it needn't be nearer the real one than the gap without."], "caution": "Some of these results are doubtful; see the notes after them.", "values": {"magnetic_order": "ferromagnetic", "kind_of_order_is_decided_in_this_method": false, "net_moment_μB_per_formula_unit": 5.0, "magnetisation_T": 0.19, "site_moments_μB": {"Mn": 4.5}, "with_spin_orbit": {"sizes_of_spin_moments_μB": {"Mn": 4.5}, "net_spin_moment_μB_per_formula_unit": 5.0}, "without_it_on_the_same_k_points": {"sizes_of_spin_moments_μB": {"Mn": 4.5}, "net_spin_moment_μB_per_formula_unit": 5.0}, "list_of_orders": [{"order": "spins opposed in 2/3 of the Mn–Mn pairs at 6.75 Å and all at 7.65 Å", "energy_meV_per_magnetic_atom": -0.3}, {"order": "spins opposed in 2/3 of the Mn–Mn pairs at 6.75 Å and none at 7.65 Å", "energy_meV_per_magnetic_atom": -0.3}, {"order": "spins opposed in none of the Mn–Mn pairs at 6.75 Å and all at 7.65 Å", "energy_meV_per_magnetic_atom": 0.0}, {"order": "parallel spins", "energy_meV_per_magnetic_atom": 0}]}, "structure": {"cell": {"a": 6.751, "c": 7.649}, "sites": [["Cs", "1a", 0, 0, 0], ["Mn", "1d", "1/3", "2/3", 0.5], ["Sb", "1f", "2/3", "1/3", 0.5], ["Cl", "6l", 0.0131, 0.3785, 0.6952]], "relaxed_in": "r²SCAN+U+rVV10 (U = 1.7 eV on Mn)", "starting_structure": "a calculated one from the Alexandria database"}, "ground_state": {"method": "r²SCAN+U+rVV10", "program": "dft", "energy_above_hull_meV_per_atom": 59}, "notes_on_the_results": {"notes": ["By their coarse meshes of k-points, the list's energies can be several meV off.", "The lowest orders that were compared lie within 1 meV per magnetic atom of each other, so in this method the crystal would order only below about 10 K, if at all, unless other pairs of spins couple more strongly.", "The magnetic order is undecided, since the lowest states are too close to rank with confidence. One of them has opposed spins and no net moment, and the values are for another.", "No state is clearly lower than this one, of those found from four collinear starts. The list's distances and energies, per Mn, are from rougher runs with fewer k-points, on the structure relaxed from parallel spins. With the full k-points, and relaxed only where that promised a gain, the best other state lies 0.3 meV per Mn lower. That is so slight that parallel spins are shown by convention. The gap depends on the order: in r²SCAN+U+rVV10 and on the same k-points, another state, with opposed spins and no net moment, has a gap that is 0.06 eV wider."]}}